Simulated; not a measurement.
{"formula": "HgBeSe2", "space_group": "I-42d", "property": "point defect", "of": {"defect": "interstitial Be"}, "method": {"name": "r²SCAN supercell at one k-point, searched from several starting structures in PBEsol, corrected for its size, and set against HSE06's band edges", "program": "VASP 6.6.1, with our DFT code for the band edges and the permittivity, and pydefect 0.10.1 for the correction"}, "notes": ["Charges from +2 to 0 were calculated, in a supercell of 48 atoms whose images lie 10.6 Å apart. There, at one mean-value k-point, away from Γ, VASP relaxed seven defect structures with PBEsol, and then, with r²SCAN, the best at each charge that the defect held. A relaxation stops, often at its first step in the second functional, once it is predicted to gain under 4 meV more in the first or 8 meV in the second, and that gain is counted. One that runs out of steps may have up to 50 meV left. The size correction (after Kumagai and Oba) uses a static permittivity of 14.3 to 17.9 by axis.", "Only its likeliest places were calculated, so a lower one may have been missed. Only the nearest neighbours are listed, so longer bonds may be left out.", "The remaining notes are on the crystal's structure and ground state.", "The gap in r²SCAN is typically 20 to 30% too narrow, by our tests."], "caution": "Some of these results are doubtful; see the notes after them.", "structure": {"cell": {"a": 5.743, "c": 10.849}, "sites": [["Hg", "4a", 0, 0, 0], ["Be", "4b", 0, 0, 0.5], ["Se", "8d", 0.3128, 0.25, 0.125]], "relaxed_in": "r²SCAN", "starting_structure": "a calculated one from the Alexandria database"}, "values": {"host_band_gap_eV": 1.86, "stable_charges": null, "transition_levels": [{"charges": "+2/+1", "above_valence_band_eV": null, "below_conduction_band_eV": null}, {"charges": "+1/0", "above_valence_band_eV": null, "below_conduction_band_eV": null}], "formation_energy_with_fermi_level_at_valence_band_top_eV": {"+2": 0.15, "+1": null, "0": 3.59}, "formation_energy_with_fermi_level_in_mid_gap_eV": null, "growth_for_these_energies": {"favours_the_defect": "most", "chemical_potentials_from_elements_at_0_K_eV": {"Be": -1.35}, "in_equilibrium_with": ["the phases into which the crystal would decompose, in its place", "elemental Hg", "solid BeSe from the Materials Project", "solid HgSe from the Materials Project"]}, "opposite_growth": {"chemical_potentials_from_elements_at_0_K_eV": {"Be": -1.88}, "in_equilibrium_with": ["the phases into which the crystal would decompose, in its place", "elemental Se", "solid BeSe from the Materials Project"], "adds_to_formation_energy_eV": 0.52}, "unpaired_electrons": {"+2": 0, "+1": 1, "0": 0}}, "ground_state": {"method": "r²SCAN", "program": "our DFT code", "energy_above_hull_meV_per_atom": 30, "magnetic_order": "none"}, "notes_on_the_results": {"notes": ["Aligned by the mean electrostatic potential, HSE06's valence-band top lies 0.29 eV below r²SCAN's, and its conduction-band bottom 0.18 eV above r²SCAN's, whose gap is 1.38 eV with the supercell's settings. These values leave out spin–orbit coupling, which narrows the ground state's gap by 0.08 eV. Unless it is said below, a deep level stays put while those edges move, so its depth changes by that edge's shift.", "At a charge of +2, it has 3 Se at 2.17 Å and 2 Be at 2.60 Å. At a charge of 0, it has 1 Hg at 2.23 Å and 3 Se at 2.29 to 2.42 Å. At a charge of +1 the defect has the localised electron. 27% of its orbital is on one Hg, with 35% in all on two Se and 8% on one Be nearby. The Hg's 4 bonds to Se, of 2.63 to 2.78 Å, lengthen by between 0.10 and 0.19 Å. The Hg moves 0.32 Å relative to those neighbours.", "These energies put the crystal 30 meV per atom above its competing phases of other formulas, which is within the functional's error, so it is taken as level with them, which narrows the chemical potentials' range or fixes them. From its element at 0 K, whatever else that would form, it costs 1.36 eV less.", "The following capture's numbers are only for information, and aren't settled, since the energy of one of its two charges isn't. At a charge of +1 the defect can capture a hole from the valence-band top, which frees 1.64 eV. The atoms then move, by 8.9 amu^½ Å in mass-weighted distance, and give 0.81 eV to phonons, so the emission peaks at 0.83 eV. Of that relaxation, 0.11 eV is the correction for the cell's size, mostly for the ions' polarisation beyond it. The motion and its forces are only those within the cell. By the forces that set off that motion, the phonons' mean energy is 27 meV, and so the Huang–Rhys factor is 30. That makes the band 0.35 eV wide at half its height in the cold, and 0.50 eV at 300 K. The two states' parabolas cross 0.21 eV up, which is the classical barrier to capture without light. Any error in HSE06's gap passes into these energies.", "No run was made at a negative charge, since the search stops where PBEsol shows no level of the defect's own for more electrons, so such a state isn't ruled out.", "At a charge of +1 the electron is loosely trapped. In our tests such ones came out up to 1.1 eV deeper than in HSE06, so that charge's energy and levels aren't settled. That charge may be the lowest in mid-gap, so the energy there isn't settled.", "These numbers aren't settled, and are only for information. The charges that came out stable are +2, +1 and 0. With the Fermi level at the valence-band top, the formation energy came out at 1.79 eV at a charge of +1. A localised carrier's energy is from an orbital of the distorted cell without it, and moves with its band edge from r²SCAN to HSE06. Counted from the valence-band top, the runs put the level (+2/+1) at 1.64 eV and the level (+1/0) at 1.80 eV. In mid-gap the formation energy came out at 2.00 eV."], "on_the_method": {"known_error": "This sort of defect wasn't checked systematically, but donors' levels deeper than 0.1 eV were 0.4 eV from measured ones on average, and anion vacancies' 0.6 eV; formation energies were 0.5 eV off for Schottky and Frenkel pairs, nearly all in halides, and a like calculation of neutral oxygen vacancies was 0.8 eV off."}}, "run_times": {"this_property": ["Our DFT code, r²SCAN single point (8 atoms, 75 k-points): 6 s on 4 vCPUs (AMD EPYC).", "Our DFT code, HSE06 single point with band energies (8 atoms, 75 k-points, bands at 1 k-point): 32 s on 16 vCPUs (AMD EPYC).", "Our DFT code, r²SCAN single point with band energies (8 atoms, 5×5×5 k-mesh, bands at 4 k-points): 8 s on 4 vCPUs (AMD EPYC).", "Our DFT code, r²SCAN DFPT Γ-point phonons, permittivity and Born charges with their ground state (8 atoms, 147 k-points, further k-points of its own for the field's response): 46 s on 16 vCPUs (AMD EPYC).", "pydefect, finite-size charge corrections, 12 runs: 2 to 3 s each on 4 vCPUs, summing to 27 s.", "Its runs, timed or not, include those on the perfect crystal, and any on an element, but not those behind its hull of competing phases."]}}